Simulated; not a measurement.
{"material": "amorphous Al₆₀P₂₈B₁₂ oxide", "family": "silicate glasses and oxynitrides", "design": {"base": "Al", "second": "P", "second_percent": 28, "third": "B", "third_percent": 12, "fourth": null, "fourth_percent": 0, "nitrogen": 0}, "nominal_atomic_percent": {"Al": 21.58, "B": 4.32, "O": 64.03, "P": 10.07}, "method": "One cell of this glass, which learned potentials quenched from the melt and DFT then relaxed. One cell's values scatter about the glass's. Springs kept the hot anions from pairing. So fast a quench leaves more disorder than a real glass has, and the composition may really crystallise or unmix. VASP then calculated the cells in r²SCAN+rVV10 at one k-point, without spin. A cell counts as relaxed if no force is over 0.15 eV/Å. A learned potential proposes how the ions follow a strain or a field, and directions in which it slides are pinned. That can leave one cell's modulus a fifth too high. The moduli are Voigt's averages, an upper bound. Neighbours are counted within 1.32 times the cation's usual distance to its three nearest anions, and their means are over the cations. The mean bond length averages each kind of bond's median. The formation energy is from the elements' crystals and molecules, whose runs had their own cutoff and k-meshes, with no correction. The electrons' responses are plain r²SCAN's. The spectrum is of independent electrons on a finer mesh, with the empty bands raised by HSE06's shift. Tauc's line is fitted where α is 30,000 to 200,000 per cm, and no gap is given where it ends well below the cells' lowest transitions. The index is at 633 nm, from ε∞ in a finite field, with that spectrum's dispersion.", "check_against_measurements": {"summary": "Against measurements on dense films and bulk glasses of oxides and oxynitrides, this method's mean error, and its root-mean-square error in a change, were: density 1% low and 5% (45 cases); Young's modulus 18% low and 21% (29 cases); index 1% high and 3% (34 cases); dielectric constant κ 3% low and 37% (76 cases); Tauc gap 13% low and 23% (31 cases, and 1 with no value). Over amorphous materials of all sorts, they were 1% high and 2% for 50 bond lengths, and 1% high and 13% for 53 coordination numbers. No formation energy or thermal conductivity was compared.", "properties": {"density": {"bar": "met", "least_change_taken_as_resolved": "12%"}, "Young's modulus": {"bar": "missed, with an error in a change of 21% (23% among films), against a bar of 11% and 64% for predicting no change", "least_change_taken_as_resolved": "26%"}, "refractive index": {"bar": "missed, with an error in a change of 4.1% among films, against a bar of 3.5% and 19% for predicting no change", "least_change_taken_as_resolved": "7%"}, "dielectric constant κ": {"bar": "missed, with an error in a change of 37% (45% among films), against a bar of 15% and 90% for predicting no change", "least_change_taken_as_resolved": "57%"}, "Tauc gap": {"bar": "missed, with an error in a change of 23%, against a bar of 9% and 39% for predicting no change", "least_change_taken_as_resolved": "26%"}, "mean bond length": {"bar": "missed, with an error in a change of 2.7% among films, against a bar of 2% and 22% for predicting no change", "least_change_taken_as_resolved": "4%"}, "mean coordination number": {"bar": "missed, with an error in a change of 13% (15% among films), against a bar of 10% and 69% for predicting no change", "least_change_taken_as_resolved": "17%"}}}, "atoms_in_the_cell": {"Al": 21, "B": 5, "O": 64, "P": 10}, "density_g_per_cm3": 2.773, "youngs_modulus_gpa": 106.935, "mean_coordination": 4.167, "mean_bond_length_angstrom": 1.693, "formation_energy_ev_per_atom": -2.861, "static_dielectric_constant": 5.774, "refractive_index": 1.582, "tauc_gap_ev": 6.768, "bulk_modulus_gpa": 77.399, "shear_modulus_gpa": 42.109, "electronic_dielectric_constant": 2.471, "hse06_gap_between_levels_at_gamma_ev": 5.954, "failures": [], "structure_from_the_learned_potential": {"cubic_cell_side_angstrom": 10.525, "positions_angstrom": {"Al": [[3.871, 9.31, 5.671], [0.699, 3.306, 7.441], [10.334, 4.587, 2.622], [7.854, 5.809, 0.869], [2.518, 1.392, 5.943], [9.296, 8.313, 6.592], [6.04, 3.306, 4.695], [3.006, 2.31, 9.015], [9.918, 5.805, 7.564], [8.708, 7.022, 3.715], [1.403, 8.652, 6.192], [10.16, 0.707, 5.927], [0.865, 6.003, 5.165], [5.464, 1.798, 7.574], [5.642, 2.21, 0.077], [2.43, 8.429, 3.362], [5.627, 7.639, 3.946], [10.254, 1.466, 2.839], [3.949, 7.869, 8.386], [8.38, 9.672, 3.885], [0.084, 1.675, 10.078]], "B": [[1.191, 10.172, 1.448], [3.251, 5.014, 7.93], [5.16, 5.78, 1.728], [9.073, 8.353, 1.492], [6.184, 0.536, 5.169]], "O": [[8.687, 1.742, 2.107], [0.263, 3.048, 3.201], [7.105, 2.473, 8.189], [4.592, 2.837, 1.355], [9.237, 8.309, 4.816], [0.412, 5.382, 1.081], [0.344, 4.764, 6.432], [7.309, 7.101, 10.189], [5.838, 1.849, 5.692], [0.874, 1.929, 6.265], [10.311, 3.27, 0.146], [2.381, 7.467, 1.849], [9.326, 8.535, 0.127], [2.634, 3.547, 10.474], [7.557, 9.303, 9.163], [6.581, 4.366, 5.993], [0.459, 5.168, 8.992], [4.98, 6.633, 2.709], [2.365, 10.22, 5.485], [5.375, 10.068, 5.6], [8.894, 5.227, 10.103], [2.281, 4.947, 4.644], [1.678, 9.917, 2.665], [7.695, 5.677, 4.251], [7.144, 2.833, 0.648], [1.407, 9.268, 0.37], [7.214, 0.392, 4.361], [8.247, 6.135, 6.659], [1.578, 7.679, 4.68], [9.859, 0.435, 4.225], [2.607, 3.931, 7.758], [1.223, 2.097, 8.8], [3.989, 5.293, 1.051], [9.202, 9.375, 2.301], [5.963, 6.793, 5.556], [4.043, 8.506, 4.115], [8.718, 1.266, 6.747], [5.485, 0.423, 0.196], [6.078, 0.166, 7.924], [0.006, 9.663, 6.696], [8.755, 7.052, 1.885], [3.939, 6.043, 8.05], [10.243, 5.904, 3.801], [6.861, 3.005, 3.206], [9.443, 3.343, 7.907], [3.614, 1.565, 7.305], [0.474, 0.804, 1.163], [4.035, 9.574, 9.058], [7.178, 8.286, 3.539], [2.656, 3.804, 2.493], [9.114, 1.251, 9.229], [0.27, 7.157, 6.653], [6.296, 5.293, 1.262], [7.682, 9.088, 6.743], [2.865, 7.469, 9.862], [3.043, 8.332, 6.933], [4.574, 4.115, 4.134], [9.179, 7.541, 8.415], [4.826, 2.604, 9.103], [2.876, 2.421, 4.558], [3.077, 0.93, 10.303], [3.813, 9.252, 0.922], [5.687, 8.149, 7.912], [8.599, 4.32, 2.012]], "P": [[10.333, 4.753, 10.34], [7.106, 5.769, 5.667], [7.8, 2.957, 2.016], [2.59, 8.25, 0.583], [3.486, 3.852, 1.143], [6.655, 9.318, 7.83], [8.327, 8.024, 9.597], [8.559, 2.083, 8.035], [4.134, 10.369, 10.324], [3.084, 3.829, 4.033]]}}, "structure_relaxed_by_dft": {"cubic_cell_side_angstrom": 10.538, "positions_angstrom": {"Al": [[3.876, 9.313, 5.677], [0.699, 3.307, 7.444], [10.347, 4.593, 2.632], [7.862, 5.812, 0.866], [2.521, 1.387, 5.95], [9.299, 8.325, 6.597], [6.04, 3.316, 4.698], [3.01, 2.32, 9.02], [9.936, 5.823, 7.572], [8.718, 7.036, 3.714], [1.397, 8.658, 6.202], [10.172, 0.704, 5.937], [0.872, 6.006, 5.164], [5.473, 1.801, 7.581], [5.666, 2.225, 0.06], [2.433, 8.445, 3.378], [5.635, 7.642, 3.949], [10.269, 1.471, 2.856], [3.944, 7.889, 8.399], [8.385, 9.683, 3.888], [0.098, 1.676, 10.094]], "B": [[1.183, 10.183, 1.464], [3.25, 5.029, 7.949], [5.168, 5.773, 1.734], [9.078, 8.361, 1.49], [6.193, 0.543, 5.176]], "O": [[8.702, 1.758, 2.135], [0.268, 3.055, 3.209], [7.124, 2.46, 8.216], [4.605, 2.84, 1.336], [9.242, 8.32, 4.823], [0.407, 5.376, 1.084], [0.361, 4.779, 6.446], [7.324, 7.106, 10.203], [5.861, 1.862, 5.705], [0.873, 1.924, 6.275], [10.327, 3.271, 0.133], [2.409, 7.495, 1.86], [9.331, 8.537, 0.118], [2.636, 3.547, 10.485], [7.556, 9.3, 9.172], [6.58, 4.383, 5.991], [0.452, 5.178, 9.007], [4.999, 6.615, 2.729], [2.369, 10.227, 5.488], [5.361, 10.104, 5.604], [8.906, 5.223, 10.123], [2.28, 4.948, 4.627], [1.669, 9.924, 2.684], [7.721, 5.684, 4.264], [7.16, 2.832, 0.662], [1.403, 9.276, 0.383], [7.228, 0.389, 4.37], [8.26, 6.134, 6.67], [1.588, 7.676, 4.692], [9.867, 0.435, 4.236], [2.612, 3.94, 7.773], [1.227, 2.109, 8.807], [3.987, 5.288, 1.061], [9.209, 9.383, 2.301], [5.986, 6.806, 5.559], [4.052, 8.51, 4.119], [8.735, 1.257, 6.766], [5.489, 0.439, 0.175], [6.097, 0.166, 7.918], [0.001, 9.672, 6.703], [8.759, 7.055, 1.884], [3.933, 6.062, 8.073], [10.253, 5.915, 3.803], [6.865, 3.024, 3.211], [9.456, 3.339, 7.906], [3.619, 1.574, 7.311], [0.472, 0.81, 1.175], [4.049, 9.594, 9.062], [7.186, 8.292, 3.545], [2.664, 3.784, 2.487], [9.137, 1.255, 9.245], [0.258, 7.171, 6.653], [6.302, 5.293, 1.246], [7.687, 9.093, 6.754], [2.88, 7.499, 9.887], [3.041, 8.344, 6.942], [4.567, 4.097, 4.13], [9.183, 7.545, 8.421], [4.833, 2.617, 9.107], [2.863, 2.424, 4.57], [3.076, 0.933, 10.296], [3.816, 9.291, 0.915], [5.683, 8.168, 7.916], [8.61, 4.327, 2.021]], "P": [[10.346, 4.753, 10.353], [7.122, 5.778, 5.672], [7.81, 2.965, 2.029], [2.6, 8.277, 0.593], [3.491, 3.845, 1.136], [6.658, 9.329, 7.836], [8.335, 8.028, 9.603], [8.577, 2.078, 8.051], [4.139, 10.394, 10.322], [3.077, 3.822, 4.028]]}}, "run_times": ["melt and quench on the learned potential PET-MAD-S 1.6 (with VASP's single points, to correct its pressure), 6 runs (100 atoms): 6,182 to 11,534 s each on 4 vCPUs (AMD EPYC).", "r²SCAN+rVV10 relaxation in VASP, 6 runs (100 atoms): 231 to 544 s each on 16 vCPUs (AMD EPYC, Intel Xeon).", "r²SCAN response to a field in VASP, 4 runs (100 atoms): 607 to 1,671 s each on 16 vCPUs (AMD EPYC, Intel Xeon).", "r²SCAN+rVV10 force constants in VASP, 4 runs (100 atoms): 357 to 734 s each on 16 vCPUs (AMD EPYC, Intel Xeon).", "r²SCAN+rVV10 elastic constants in VASP, 6 runs (100 atoms): 595 to 1,905 s each on 16 vCPUs (AMD EPYC, Intel Xeon).", "HSE06 levels in VASP, 4 runs (100 atoms): 99 to 149 s each on 16 vCPUs (AMD EPYC, Intel Xeon).", "r²SCAN optical spectrum in VASP, 4 runs (100 atoms): 393 to 550 s each on 16 vCPUs (AMD EPYC, Intel Xeon)."]}